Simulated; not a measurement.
{"material": "amorphous Co₇₅P₁₃Fe₁₂", "nominal_atomic_percent": {"Co": 75.0, "Fe": 12.0, "P": 13.0}, "how_its_cells_were_made": "The learned potential PET-OMat-S 1.0 cooled 4 melts of about 100 atoms (starting temperature 1700 to 1900 K) at 18 to 20 K/ps, with its pressure corrected to DFT's, to 45% of their starting temperature, and then to 300 K in a few ps. VASP, in r²SCAN at one k-point, with collinear spin from a ferromagnetic start, then relaxed each glass's atoms and volume at 0 K. So fast a quench leaves more disorder than a real glass has, and the composition may really crystallise or unmix.", "cell": "Number 2 of 4. One cell's values scatter about the glass's.", "atoms_in_the_cell": {"Co": 75, "Fe": 12, "P": 13}, "structure": {"method": "A learned potential's quench, relaxed in r²SCAN by VASP.", "cubic_cell_side_angstrom": 10.347, "positions_angstrom": {"Co": [[4.93, 5.63, 2.48], [3.33, 7.15, 1.53], [2.41, 9.24, 7.3], [9.31, 4.43, 3.6], [9.81, 6.77, 3.74], [5.85, 0.51, 9.1], [2.79, 5.27, 8.15], [1.82, 10.1, 5.09], [4.86, 3.38, 1.87], [7.03, 8.3, 1.51], [8.32, 0.05, 5.18], [1.29, 3.86, 3.67], [1.59, 3.98, 10.13], [5.6, 6.83, 0.4], [2.13, 8.54, 3.22], [8.09, 6.26, 0.41], [5.79, 2.73, 10.1], [3.0, 3.28, 6.48], [3.75, 8.82, 5.18], [1.39, 7.68, 5.34], [10.15, 9.23, 4.03], [7.61, 8.21, 4.18], [4.95, 1.86, 3.63], [2.6, 4.7, 1.79], [0.33, 3.1, 5.61], [1.82, 6.3, 10.15], [2.62, 2.45, 8.64], [0.83, 7.54, 1.53], [6.62, 4.91, 6.9], [6.44, 0.75, 6.61], [6.76, 2.65, 7.84], [7.23, 8.89, 6.6], [3.56, 0.03, 3.32], [6.78, 3.8, 3.55], [5.69, 7.32, 5.82], [8.99, 8.43, 0.19], [8.15, 10.18, 2.78], [7.03, 4.68, 9.26], [0.99, 8.59, 9.43], [8.98, 2.1, 3.58], [2.5, 1.98, 4.62], [2.79, 2.29, 2.37], [2.08, 5.3, 5.71], [1.53, 1.3, 0.43], [9.65, 4.52, 9.84], [10.19, 5.44, 1.65], [10.21, 5.41, 5.6], [0.2, 9.74, 1.41], [4.05, 0.73, 5.87], [4.57, 1.03, 1.07], [6.6, 8.44, 9.17], [7.85, 5.85, 5.12], [8.09, 2.15, 9.74], [6.93, 1.86, 1.88], [3.54, 7.78, 9.34], [0.38, 3.15, 1.66], [9.69, 0.11, 9.45], [7.47, 0.01, 0.36], [1.65, 6.1, 3.36], [9.37, 1.39, 1.23], [9.01, 5.71, 7.61], [5.16, 6.43, 8.3], [3.34, 7.18, 6.88], [3.53, 0.01, 9.26], [0.92, 6.94, 7.53], [4.39, 5.19, 6.24], [4.91, 9.06, 0.53], [5.85, 9.88, 4.56], [9.07, 1.52, 7.23], [3.61, 6.68, 4.34], [4.92, 9.16, 7.41], [5.45, 3.02, 5.77], [0.77, 4.24, 7.68], [4.76, 3.94, 8.22], [9.01, 8.22, 8.25]], "Fe": [[0.03, 9.64, 6.91], [3.75, 4.05, 4.06], [1.46, 1.45, 6.82], [0.13, 2.36, 9.1], [7.52, 6.11, 2.69], [5.17, 7.96, 3.06], [0.95, 0.93, 2.96], [9.27, 7.71, 5.91], [8.35, 3.72, 1.41], [2.61, 9.5, 1.03], [4.1, 5.1, 10.25], [8.19, 3.46, 5.68]], "P": [[5.72, 5.55, 4.51], [4.6, 1.73, 7.75], [10.25, 0.99, 5.13], [6.36, 4.78, 1.02], [7.23, 6.96, 7.58], [3.41, 2.75, 0.29], [8.75, 3.59, 7.98], [1.42, 0.35, 8.78], [5.89, 10.15, 2.33], [10.04, 6.67, 9.5], [9.05, 8.15, 2.33], [6.94, 1.69, 4.52], [7.87, 10.26, 8.27]]}}, "density": {"method": "The volume that VASP's r²SCAN gave after the learned potential's quench.", "known_error": "Against 31 measured amorphous metals it was 3% high on average, and its root-mean-square error in a change was 9%.", "g_per_cm3": 8.23}}